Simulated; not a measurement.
{"formula": "MgCd4S5", "space_group": "I-4", "property": "Seebeck coefficient against doping and temperature", "of": {"carriers": "electrons"}, "method": {"name": "Boltzmann equation at a constant relaxation time, on r²SCAN's bands with spin–orbit coupling and without rVV10", "program": "The DFT code and BoltzTraP2 26.3.1", "known_error": "In our only tests with gaps over 1 eV in r²SCAN, on three oxides and TiCoSb, whose gaps reach 2.2 eV, it fell short of all 14 measured coefficients, typically by a third."}, "notes": ["BoltzTraP2 interpolated the bands from 234 k-points that symmetry leaves distinct, and misses further points near the edges by about 2 meV.", "Each mass is that of one parabolic band with as many electrons and the same conductivity or Seebeck coefficient.", "The values without an axis are for grains of all orientations side by side.", "While one sign of carrier conducts, the coefficient depends on how the relaxation time changes with energy, and not on its length. The second set of values has scattering in proportion to the density of states, which in doped crystals missed measurements by more, nearly always falling short, and sometimes had the wrong sign.", "The highest power factor is sought among the dopings of 10¹⁷ to 10²¹ per cm³ that give the coefficient the carriers' own sign, and leave the Fermi level within 0.5 eV of the gap.", "Doping only moves the Fermi level in the static crystal's bands, which is crude at 10²¹ per cm³. Phonon drag and polarons are left out, and whether the crystal can be so doped or so heated isn't calculated.", "The remaining notes are on the crystal's structure and ground state.", "The gap in r²SCAN+rVV10 is typically 20 to 30% too narrow, by our tests."], "caution": "Some of these results are doubtful; see the notes after them.", "values": {"net_doping_per_cm3": [1e+18, 1e+19, 1e+20, 1e+21], "seebeck_coefficient_microvolt_per_K": {"300 K": [-287, -116, -31, null], "600 K": [-378, -190, -61, null], "900 K": [-433, -241, -90, null]}, "seebeck_coefficient_with_scattering_by_density_of_states_microvolt_per_K": {"300 K": [-237, -79, -13, null], "600 K": [-324, -141, -27, null], "900 K": [-376, -186, -45, null]}, "seebeck_coefficient_by_axis_microvolt_per_K": {"a": {"300 K": [-287, -116, -31, null], "600 K": [-378, -190, -61, null], "900 K": [-433, -241, -90, null]}, "c": {"300 K": [-287, -116, -31, null], "600 K": [-377, -190, -61, null], "900 K": [-433, -241, -90, null]}}, "conductivity_over_relaxation_time_1e18_per_ohm_m_s": {"300 K": [0.14, 1.3, 10, null], "600 K": [0.13, 1.2, 10, null], "900 K": [0.12, 1.2, 10, null]}, "conductivity_over_relaxation_time_by_axis_1e18_per_ohm_m_s": {"a": {"300 K": [0.14, 1.3, 11, null], "600 K": [0.13, 1.2, 10, null], "900 K": [0.12, 1.2, 10, null]}, "c": {"300 K": [0.14, 1.3, 10, null], "600 K": [0.13, 1.2, 10, null], "900 K": [0.12, 1.2, 10, null]}}, "fermi_level_above_the_conduction_band_bottom_eV": {"300 K": [-0.02, 0.08, 0.34, null], "600 K": [-0.09, 0.05, 0.33, null], "900 K": [-0.2, 0.0, 0.32, null]}, "conductivity_mass_in_electron_masses": {"300 K": [0.21, 0.21, 0.27, null], "600 K": [0.22, 0.23, 0.27, null], "900 K": [0.23, 0.24, 0.28, null]}, "seebeck_mass_in_electron_masses": {"300 K": [0.2, 0.2, 0.22, null], "600 K": [0.2, 0.21, 0.23, null], "900 K": [0.21, 0.21, 0.23, null]}, "highest_power_factor_over_relaxation_time_1e10_W_per_m_K2_s": {"300 K": 1.8, "600 K": 4.9, "900 K": 8.8}, "doping_at_that_power_factor_per_cm3": {"300 K": 7e+18, "600 K": 2e+19, "900 K": 4e+19}, "seebeck_coefficient_at_that_power_factor_microvolt_per_K": {"300 K": -135, "600 K": -135, "900 K": -136}, "gap_of_these_bands_eV": 2.02}, "structure": {"cell": {"a": 9.181, "c": 5.81}, "sites": [["Mg", "2a", 0, 0, 0], ["Cd", "8g", 0.1005, 0.2981, 0.5008], ["S", "2c", 0, 0.5, 0.25], ["S", "8g", 0.0966, 0.8053, 0.7585]], "relaxed_in": "r²SCAN+rVV10", "starting_structure": "a calculated one, made by putting other elements into a structure from the Materials Project or the Crystallography Open Database and relaxing it with the learned potential PET-OMat"}, "ground_state": {"method": "r²SCAN+rVV10", "program": "dft", "energy_above_hull_meV_per_atom": 14, "magnetic_order": "none"}, "notes_on_the_results": {"notes": ["The bands have a gap of 2.02 eV, against a gap of 2.03 eV without spin–orbit coupling.", "Within 0.3 eV of their bottom, the conduction bands have minima at Γ (one valley).", "A null Seebeck coefficient at one doping is where the Fermi level would lie over 0.5 eV beyond the gap, which wasn't calculated."]}, "run_times": {"this_property": ["r²SCAN single point, 2 runs (10 atoms): 8 s (45 k-points) and 16 s (160 k-points) on 4 vCPUs (AMD EPYC).", "r²SCAN single point with band energies, 2 runs (10 atoms, 45 k-points): 8 s (bands at 3 k-points) and 15 s (bands at 42 k-points) on 4 vCPUs (AMD EPYC).", "r²SCAN+SOC single point with band energies, 3 runs (10 atoms, 45 k-points): from 11 s (bands at 28 k-points) to 34 s (bands at 106 k-points) on 16 vCPUs (AMD EPYC), summing to 76 s.", "BoltzTraP2, band interpolation and Boltzmann transport (10 atoms, 16 bands, 234 irreducible k-points): 6 s on 4 vCPUs (AMD EPYC).", "BoltzTraP2, band interpolation and search for valleys (10 atoms, 16 bands, 234 irreducible k-points): 4 s on 4 vCPUs (AMD EPYC).", "Together these used 24 vCPU-minutes."]}}